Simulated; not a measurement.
{"formula": "BaAu4Ga2Al", "space_group": "R-3m", "property": "plasma frequency and Fermi velocity", "method": {"name": "r²SCAN", "program": "The DFT code and BoltzTraP2 26.3.1", "known_error": "In our tests on 28 metals, its plasma frequencies missed the measured ones by 13% in the median and were mostly too high, most of all in the magnets Fe and FeSn, at 1.7 and 2.6 times the measured."}, "notes": ["BoltzTraP2 interpolated the bands from 391 irreducible k-points. The sums over the Fermi surface are at 300 K, without spin–orbit coupling. The plasma frequency is Drude's, unscreened. All electrons are taken to have one mean free path λ, which isn't calculated. Correlations that make electrons heavier are left out."], "values": {"plasma_frequency_eV": 5.37, "rms_fermi_velocity_1e5_m_per_s": 9.11, "resistivity_times_mean_free_path_1e-16_ohm_m2": 16.5, "lowest_plasma_frequency_eV": 2.29, "highest_plasma_frequency_eV": 6.38, "resistivity_times_mean_free_path_along_best_axis_1e-16_ohm_m2": 12.1, "resistivity_times_mean_free_path_along_worst_axis_1e-16_ohm_m2": 59.5}, "structure": {"cell": {"a": 4.469, "c": 29.408}, "sites": [["Ba", "3a", 0, 0, 0], ["Au", "6c", 0, 0, 0.1427], ["Au", "6c", 0, 0, 0.4115], ["Ga", "6c", 0, 0, 0.247], ["Al", "3b", 0, 0, 0.5]], "relaxed_in": "r²SCAN", "starting_structure": "a calculated one from the Alexandria database"}, "ground_state": {"method": "r²SCAN", "program": "dft", "energy_above_hull_meV_per_atom": 106, "magnetic_order": "none"}, "notes_on_the_results": {"notes": ["The plasma frequency is 6.38 eV in the ab plane and 2.29 along c, with a root mean square of 5.37. On their own k-mesh, these sums have 0.28 states per eV and atom at the Fermi level.", "The resistivity times λ is 12.1 × 10⁻¹⁶ Ω m² in the ab plane and 59.5 along c, with a harmonic mean of 16.5."]}, "run_times": {"this_property": ["r²SCAN single point with band energies (8 atoms, 338 k-points, bands at 60 k-points): 23 s on 4 vCPUs (Intel Xeon).", "r²SCAN single point with band energies, 4 runs (8 atoms, 338 k-points): from 14 s (bands at 391 k-points) to 25 s (bands at 320 k-points) on 16 vCPUs, summing to 73 s.", "BoltzTraP2, band interpolation and Boltzmann transport, 3 runs (8 atoms): from 13 s (5 bands, 60 irreducible k-points) to 18 s (6 bands, 391 irreducible k-points) on 4 vCPUs (AMD EPYC), summing to 47 s.", "Together these used 24 vCPU-minutes."]}}